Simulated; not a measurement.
{"property": "XPS core-level shifts at a defect", "host": "wurtzite GaN", "formula": "GaN", "space_group": "P6_3mc", "defect": "B on a site of Ga next to an interstitial Ga", "symbol": "B_Ga–Ga_i(+1)", "charge": 1, "series": ["Core-level shifts of B in wurtzite GaN", "Core-level shifts of the host's atoms around a guest on a site of Ga next to an interstitial Ga in wurtzite GaN"], "method": "Every value is calculated by DFT, and not measured, in the plane-wave PAW program VASP 6.6.1. The cell has 156 sites, on a lattice from r²SCAN in our DFT code, with one mean-value k-point, a cutoff of 410 eV, a finer grid for the density than usual and the PAW files B_GW, Ga_d_GW and N. The start is the lowest state of this charge in an earlier search of many sites, shapes and spins, in r²SCAN and HSE06. Its relaxation is in the meta-GGA r²SCAN, as a closed shell. That state's bonds, charges and core levels are used to choose at most three atoms, within 5.5 Å of the defect. On that structure, r²SCAN, the screened hybrid HSE06 and the GGA PBEsol give each one's binding energy as the difference of two total energies (ΔSCF), without and with a whole core hole. Its electron leaves the cell, the valence electrons relax, and the atoms and the other core electrons are held. The hole has no spin, and there is no spin–orbit coupling. Such an energy holds a constant of the PAW file, so only its shift is given, from a reference in the same supercell. Our own code aligns each cell with the perfect one by its far atoms' core levels, and takes out the potential of a charged defect's images, as Kumagai and Oba's point charges (Phys. Rev. B 89, 195205) in the crystal's calculated static permittivity. Bader charges are from critic2, with the smooth valence density summed in the whole density's basins, so they can differ from all-electron ones. The warm-ups start from neutral atoms' density, which in a charged cell draws a harmless warning from VASP's mixer (BRMIX).", "definitions": "A positive shift is to a higher binding energy. It's that between two peaks of one sample, with one Fermi level, in the limit of few defects. A defect that moves the Fermi level also moves all the peaks together, which isn't counted. A charged defect's own potential is counted, with no screening by free carriers or by a nearby defect of the other sign. The initial-state part is from the Kohn–Sham core level in the ground state, and the screening part is the rest, which is negative where the electrons screen the hole better than at the reference. The final state is the one that an SCF with a closed shell reached, and there are no satellites, widths or intensities. Few atoms lie beside a dilute defect, so a shift doesn't show that its peak could be seen. A small v is a vacancy.", "lab_check": "This method missed its lab check, whose mark was a mean miss of 25%. On 36 shifts of a host's atom with one or two known bonds changed, r²SCAN's mean miss was 0.63 eV, or 56% of the measured shifts' mean size (59% in HSE06 and 52% in PBEsol). Of the 34 that were measured at 0.3 eV or more, it gave 33 the right sign and 1 almost no shift, but it gave the smaller shift of Si–H in silicon the wrong sign. All are lines of O, C, Si, Ge or As, so no metal's line was checked, and none was measured at a lone defect in a bulk crystal. They are of the same bond at a surface, at an interface or in a film, where its strain, screening and charge differ. Our shift was too large in 13 of the 14 where our defect was charged (mostly O–H), and too small in 15 of the 22 where it was neutral. On 6 shifts between two forms of a guest, mostly in heavily doped or implanted samples, r²SCAN's mean miss was 2.55 eV (89%), with every sign right. Most of that miss is from two shifts in SiO₂ between forms of opposite charge, which it made about 2.5 times too large.", "known_error": "In our tests in r²SCAN, a cell about twice as large moved 35 shifts at 16 charged defects by a mean 0.02 eV (1.5% of their mean size) and at most 0.08, and 12 shifts at 6 neutral ones by a mean 0.04 eV (6%) and at most 0.15, at a deep defect in silicon. A cutoff of 600 eV with harder PAW files for the light elements moved 20 shifts by a mean 0.01 eV (0.7%). Like atoms' core levels in the perfect cells differ by up to 0.04 eV, and mostly by under 0.01, so a shift of under 0.1 eV means little. Searching 61 defects again, with three times the random moves, found a lower state at 7 of their 183 stable charges (4%).", "notes": ["Its name describes it poorly: the added Ga has taken B's site, and the B is an interstitial that shares a site of N.", "In our test on one pair of gas molecules, the frozen core of this PAW file for B made the B 1s shift 7% larger than all-electron ΔSCF's in PySCF."], "lines": [{"line": "B 1s", "atom": "B1", "which": "the defect's own B", "neighbours_in_r²SCAN": "1 N at 1.27 Å and 4 Ga at 1.93 to 2.46 Å", "Bader_charge_in_r²SCAN_e": 0.89, "against": "the line of B_Ga(0) in the same crystal", "shift_eV": {"r²SCAN": -1.1, "HSE06": -0.97, "PBEsol": -1.01}, "agreement_between_methods": "The three methods agree on the sign. They span 0.13 eV, or 13% of their mean size.", "parts_in_r²SCAN_eV": {"initial_state": -1.09, "screening": -0.01}, "alignment_and_images_included_in_r²SCAN_eV": 0.44, "reference_sites_in_r²SCAN": [{"neighbours": "4 N at 1.66 to 1.68 Å", "Bader_charge_e": 2.17}]}, {"line": "N 1s", "atom": "N2", "which": "the N whose bonds the defect changes most, or one of several such, which is on or near a site of its own, 1.3 Å from the nearest part of the defect", "neighbours_in_r²SCAN": "1 B at 1.27 Å and 3 Ga at 2.05 to 2.08 Å", "Bader_charge_in_r²SCAN_e": -2.0, "against": "the line of N in the perfect crystal", "shift_eV": {"r²SCAN": 1.52, "HSE06": 1.6, "PBEsol": 1.37}, "agreement_between_methods": "The three methods agree on the sign. They span 0.23 eV, or 15% of their mean size.", "parts_in_r²SCAN_eV": {"initial_state": 1.07, "screening": 0.45}, "alignment_and_images_included_in_r²SCAN_eV": 0.38, "reference_sites_in_r²SCAN": [{"neighbours": "4 Ga at 1.95 Å", "Bader_charge_e": -1.61}]}, {"line": "Ga 2p", "atom": "Ga3", "which": "the Ga whose bonds the defect changes most, or one of several such, which is on or near a site of its own, 1.9 Å from the nearest part of the defect", "neighbours_in_r²SCAN": "1 B at 1.93 Å and 3 N at 1.93 Å", "Bader_charge_in_r²SCAN_e": 1.43, "against": "the line of Ga in the perfect crystal", "shift_eV": {"r²SCAN": 0.37, "HSE06": 0.39, "PBEsol": 0.36}, "agreement_between_methods": "The three methods agree on the sign. They span 0.03 eV, or 8% of their mean size.", "parts_in_r²SCAN_eV": {"initial_state": 0.62, "screening": -0.25}, "alignment_and_images_included_in_r²SCAN_eV": 0.38, "reference_sites_in_r²SCAN": [{"neighbours": "4 N at 1.95 Å", "Bader_charge_e": 1.61}]}], "structure_in_r²SCAN": {"shape": "One B lies 0.44 Å from a 4-fold site of N, with 1 N at 1.27 Å and 4 Ga at 1.93 to 2.46 Å. Of the host's other atoms, these have drawn apart: Ga–N from 1.95 to 3.21 Å.", "largest_force_eV_per_Å": 0.02, "triplet_above_the_closed_shell_at_this_structure_and_k_point_eV": 3.16, "nearest_and_most_shifted_atoms": {"columns": "atom, x, y and z (Å from the defect's middle), Bader charge (e), and initial-state shift (eV; B 1s, Ga 2p and N 1s) from its own site in the perfect crystal, or for one of the defect's own atoms from its reference", "rows": ["B1 0.000 0.000 0.000 +0.89 -1.09", "N2 1.025 -0.592 -0.473 -2.00 +1.07", "Ga3 -1.576 0.907 0.656 +1.43 +0.62", "Ga4 2.223 0.776 0.540 +1.60 +0.97", "Ga5 0.431 -2.315 0.538 +1.60 +0.98", "Ga6 0.437 -0.252 -2.411 +1.62 +0.87", "N7 -1.302 2.645 -0.130 -1.60 +0.37", "N8 -2.946 -0.192 -0.132 -1.60 +0.38", "N9 -1.309 0.755 2.557 -1.60 +0.37", "N10 -1.211 0.698 -2.722 -1.60 +0.62", "Ga11 0.330 -0.192 3.067 +1.62 +0.52", "N12 1.953 0.706 2.440 -1.60 +0.59", "N13 0.363 -2.048 2.438 -1.60 +0.59", "N14 1.957 2.538 -0.152 -1.60 +0.58", "N15 -1.232 -2.960 -0.154 -1.60 +0.58", "Ga16 0.350 3.455 0.513 +1.63 +0.39"]}, "references": {"B_Ga(0)": "One B lies on a 4-fold site of Ga, with 4 N at 1.66 to 1.68 Å."}, "primitive_cell_Å": ["3.1839 0.0000 0.0000", "-1.5920 2.7574 0.0000", "0.0000 0.0000 5.1846"], "supercell_matrix": [[3, -1, 1], [-2, -3, 2], [1, -2, -2]], "nearest_image_Å": 12.6}, "run_times": ["r²SCAN relaxation in VASP, with core levels and a triplet's single point, 2 runs (156 to 157 atoms): 773 to 1,785 s each on 16 vCPUs (AMD EPYC).", "r²SCAN relaxation of the perfect cell in VASP, with core levels (156 atoms): 701 s on 16 vCPUs (AMD EPYC).", "r²SCAN single point in VASP, and its Bader charges in critic2, 3 runs (156 to 157 atoms): 518 to 784 s each on 16 vCPUs (AMD EPYC).", "r²SCAN single points without a core hole and with each, in VASP, from a semilocal warm-up, 4 runs (156 to 157 atoms): 958 to 1,595 s each on 16 vCPUs (AMD EPYC).", "HSE06 single point without a core hole, in VASP, from a semilocal warm-up, 3 runs (156 to 157 atoms): 2,788 to 3,410 s each on 16 vCPUs (AMD EPYC).", "HSE06 single point with a core hole, in VASP, from a semilocal warm-up, 6 runs (156 to 157 atoms): 1,786 to 2,748 s each on 16 vCPUs (AMD EPYC, Intel Xeon).", "PBEsol single points without a core hole and with each, in VASP, from a semilocal warm-up, 4 runs (156 to 157 atoms): 486 to 929 s each on 16 vCPUs (AMD EPYC).", "PBEsol single point without a core hole, in VASP, from a semilocal warm-up (156 atoms): 181 s on 16 vCPUs (Intel Xeon)."]}